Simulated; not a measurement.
{"formula": "AgMgAsO4", "space_group": "I-4", "property": "point defect", "of": {"defect": "Si on As's site"}, "method": {"name": "HSE06 supercell at one k-point, with the atoms held where r²SCAN left them after a search in PBEsol, and corrected for its size", "program": "VASP 6.6.1, with our DFT code for the band gap and the permittivities, and pydefect 0.10.1 for the correction", "known_error": "Only two deep acceptors' levels were checked, which were 0.06 and 0.13 eV deeper than measured; it binds localised holes less deeply than our study in r²SCAN, by up to 2 eV in the widest gaps."}, "notes": ["Charges from +1 to −1 were calculated, in a supercell of 56 atoms whose images lie 10.5 Å apart. There, at one mean-value k-point, away from Γ, VASP relaxed ten defect structures with PBEsol, and then, with r²SCAN, the best at each charge that the defect held. A relaxation stops, often at its first step in the second functional, once it is predicted to gain under 4 meV more in the first or 8 meV in the second, and that gain is counted. One that runs out of steps may have up to 50 meV left. The size correction (after Kumagai and Oba) uses a static permittivity of 5.5 to 7.8 by axis.", "Only the nearest neighbours are listed, so longer bonds may be left out.", "The remaining notes are on the crystal's structure and ground state.", "r²SCAN puts Cu's and Ag's filled d levels too high, so such a compound's gap is typically 0.8 to 1.5 eV too narrow, and can close."], "caution": "Some of these results are doubtful; see the notes after them.", "values": {"host_band_gap_eV": 3.52, "stable_charges": [0, -1], "further_charges_may_be_stable": true, "transition_levels": [{"charges": "0/-1", "above_valence_band_eV": 1.21, "below_conduction_band_eV": 2.31}]}, "structure": {"cell": {"a": 5.25, "c": 7.857}, "sites": [["Ag", "2a", 0, 0, 0], ["Mg", "2b", 0, 0, 0.5], ["As", "2c", 0, 0.5, 0.25], ["O", "8g", 0.1494, 0.2806, 0.3713]], "relaxed_in": "r²SCAN", "starting_structure": "a calculated one from the Alexandria database"}, "ground_state": {"method": "r²SCAN", "program": "our DFT code", "energy_above_hull_meV_per_atom": 55, "magnetic_order": "none"}, "notes_on_the_results": {"notes": ["VASP then ran HSE06 on two of the defect's structures and on the perfect cell, with the atoms held. Those are the states that were stable in r²SCAN or might become so, and the hybrid hasn't tested any other charge. The valence-band top is the perfect cell's highest level, moved by r²SCAN's step from its k-point to the true top, and the gap of 3.5 eV is HSE06's by our DFT code.", "As the Fermi level rises through the gap, the defect's charge goes from 0 to −1. (0/−1) lies 1.21 eV above the valence-band top and 2.31 eV below the conduction-band bottom. No positive state was found to be stable in the gap (but no starting structure put a second hole into the first one's distortion).", "Counting from the valence-band top, the study from r²SCAN's energies, in the same gap, has (0/−1) at 2.05 eV. That study's energy at a charge of 0 isn't plain r²SCAN's, whose self-interaction tends to spread a carrier. The trapped hole's energy is taken from its orbital, as calculated in the same structure without that carrier.", "At a charge of −1, it has 4 O at 1.63 Å, where As had 4 O at 1.69 Å. At a charge of 0, with one unpaired electron and 80% of the atoms' spin on one Ag and two O, it has 4 O at 1.61 to 1.66 Å, where As had 4 O at 1.69 Å.", "With self-interaction taken out, the study in r²SCAN traps a hole 2.05 eV from the valence-band top, at a charge of 0. Methods can differ by half an eV or more on such a carrier, even on one structure.", "HSE06 often makes so wide a gap too narrow, by a few tenths of an eV or, in the widest, by over 2 eV, so levels may lie further from one edge or both than is given, and one just inside the true gap may be missed."]}, "run_times": {"this_property": ["Our DFT code, r²SCAN single point (7 atoms, 72 k-points): 6 s on 4 vCPUs (AMD EPYC).", "Our DFT code, HSE06 single point with band energies (7 atoms, 5×5×5 k-mesh, bands at 1 k-point): 24 s on 16 vCPUs (AMD EPYC).", "Our DFT code, r²SCAN single point with band energies (7 atoms, 6×6×6 k-mesh, bands at 4 k-points): 8 s on 4 vCPUs (AMD EPYC).", "Our DFT code, r²SCAN DFPT Γ-point phonons, permittivity and Born charges with their ground state (7 atoms, 5×5×5 k-mesh, further k-points of its own for the field's response): 15 s on 16 vCPUs (AMD EPYC).", "pydefect, finite-size charge corrections, 17 runs: 2 to 3 s each on 4 vCPUs, summing to 39 s.", "Its runs, timed or not, include those on the perfect crystal, and the semilocal search for the defect's structures."]}}